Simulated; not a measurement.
{"conductor": "ZrSi2 (C49)", "space_group": "Cmcm (63)", "shape": "a free-standing (110) film with both faces ending in Si that, as cut, lies 0.37 Å above the next layer, of Si", "atoms_in_the_bare_cut's_repeat": "Zr6Si14", "nominal_thickness_nm_at_r²SCAN's_lattice": 1.19, "series": ["The (110) films of ZrSi2 (C49) with both faces ending in Si that, as cut, lies 0.37 Å above the next layer, of Si", "Conductors' bare films of about 1.15 nm in thickness"], "about": "The ballistic conductance counts the channels that are open along the current, with the atoms at rest. It's the most that this perfect periodic structure could pass, with ideal contacts, and isn't a resistivity: a real line conducts far less once it's longer than a mean free path, and roughness can scatter its surface's states most.", "method": "Plane-wave PAW DFT in VASP, in r²SCAN, PBEsol, RPBE and PBEsol+SOC, at 450 eV, with the datasets Si and Zr_sv, about 15 Å of vacuum and no dipole correction. The structure is r²SCAN's, and in PBEsol and RPBE it's scaled evenly to that method's own bulk volume, without being relaxed again. PBEsol+SOC adds spin–orbit coupling to PBEsol's converged potential, without further self-consistency. The self-consistent run, which gives the work function, has a Gaussian smearing of 0.06 eV, and k-points that span 60 Å or more. In its fixed potential we took the bands and their slopes at 78 k-points in r²SCAN. Our own script then continued each level linearly across its cell of that mesh, found the chemical potential at 300 K, and averaged the number of open channels over the electrons' energies. The bulk's values are calculated likewise, along the same direction. The nominal thickness is that of a layer that holds the conductor's atoms at the bulk's mean volume for an atom. The excess energy is at 0 K, over as much of the bulk crystal as its atoms make, with the rest as diamond Si. That is a lower bound, as the conductor may form a richer compound before it can stand beside that element. 1 fΩ m² is 10⁻¹⁵ Ω m², and one quantum is 77.5 µS.", "structure_found_by": "It's a flat cut through the crystal. It keeps r²SCAN's bulk lattice along its plane, in the shortest repeat. PBEsol relaxed all its atoms, both as cut and from a shaken start with no symmetry. The shaken one ended no lower, to within 7 meV, so r²SCAN then relaxed the other. Longer repeats and other packings weren't searched, so it needn't be the lowest form, and a real film might reconstruct or break up. r²SCAN's relaxation has 0.1 eV of smearing, and k-points that span 40 Å or more. With those it also tried a start with parallel moments and one with mixed signs. No moment of 0.1 μB stayed that lowers the cell by 3 meV, so the final runs start with no spin.", "tests": "Our sums gave free electrons' exact conductance within 1% in one, two and three dimensions, but they can miscount at a node or a small gap, usually upwards, unless the mesh there is very fine. Several metals' bulk conductances are within about 1% of those that a second code, our DFT code, gave by another method, and CoSi's and CuAl2's within 3%. A finer mesh moved most tested bulks' by at most about 1%. In seven films, of Cu, Ru, Mo, NiAl, MoP, CoSi and NbAs, a cutoff of 600 eV, 5 Å more vacuum, denser k-points or a finer mesh for the bands moved r²SCAN's conductance by at most 1.1%, its excess energy by 0.4% and its work function by 0.03 eV (0.7%). ", "lab_check": "The conductance hasn't been checked against measurements. The work functions missed our check, on 24 clean faces of ten elements, in films of 1.5 nm or more, against Derry, Kern and Worth's recommended values (as arXiv:1902.07811 quotes them). On average r²SCAN's were 0.28 eV (5.9%) off, PBEsol's 0.20 eV (4.2%) and RPBE's 0.41 eV (8.7%), mostly too low, where our mark was 5%. Their changes between faces were 38 to 43% off, against a mark of 35%, though about 89% had the right sign.", "results": {"r²SCAN": {"ballistic_conductance_along": {"[001]": {"in_quanta_of_2e2_over_h_per_nm_of_width": 3.94, "per_area_of_the_cross_section_per_fOhm_m2": 0.256, "the_bulk's_per_fOhm_m2": 0.374, "over_the_bulk's": 0.683, "quanta_with_the_chemical_potential_shifted_by_eV": {"-0.2": 4.58, "-0.1": 3.81, "+0.1": 4.33, "+0.2": 4.36}, "conductivity_over_the_bulk's_if_all_states_had_one_lifetime": 0.378}, "[1-10]": {"in_quanta_of_2e2_over_h_per_nm_of_width": 3.47, "per_area_of_the_cross_section_per_fOhm_m2": 0.225, "the_bulk's_per_fOhm_m2": 0.226, "over_the_bulk's": 0.996, "quanta_with_the_chemical_potential_shifted_by_eV": {"-0.2": 3.4, "-0.1": 3.27, "+0.1": 3.72, "+0.2": 3.65}, "conductivity_over_the_bulk's_if_all_states_had_one_lifetime": 0.644}}, "density_of_states_at_the_chemical_potential_per_eV_and_atom_of_the_conductor": 0.276, "the_bulk's_density_of_states": 0.206, "work_function_eV": 5.01, "excess_energy_eV_per_atom": 0.3, "excess_energy_per_nominal_surface_J_m2": 1.71}, "PBEsol": {"lengths_scaled_by": 0.9918, "ballistic_conductance_along": {"[001]": {"in_quanta_of_2e2_over_h_per_nm_of_width": 3.82, "per_area_of_the_cross_section_per_fOhm_m2": 0.25, "the_bulk's_per_fOhm_m2": 0.377, "over_the_bulk's": 0.663, "quanta_with_the_chemical_potential_shifted_by_eV": {"-0.2": 4.37, "-0.1": 3.6, "+0.1": 4.39, "+0.2": 4.43}, "conductivity_over_the_bulk's_if_all_states_had_one_lifetime": 0.358}, "[1-10]": {"in_quanta_of_2e2_over_h_per_nm_of_width": 3.64, "per_area_of_the_cross_section_per_fOhm_m2": 0.238, "the_bulk's_per_fOhm_m2": 0.242, "over_the_bulk's": 0.986, "quanta_with_the_chemical_potential_shifted_by_eV": {"-0.2": 3.46, "-0.1": 3.13, "+0.1": 4.13, "+0.2": 4.04}, "conductivity_over_the_bulk's_if_all_states_had_one_lifetime": 0.641}}, "density_of_states_at_the_chemical_potential_per_eV_and_atom_of_the_conductor": 0.291, "the_bulk's_density_of_states": 0.217, "work_function_eV": 4.95, "excess_energy_eV_per_atom": 0.307, "excess_energy_per_nominal_surface_J_m2": 1.78}, "RPBE": {"lengths_scaled_by": 1.0066, "ballistic_conductance_along": {"[001]": {"in_quanta_of_2e2_over_h_per_nm_of_width": 3.88, "per_area_of_the_cross_section_per_fOhm_m2": 0.25, "the_bulk's_per_fOhm_m2": 0.381, "over_the_bulk's": 0.657, "quanta_with_the_chemical_potential_shifted_by_eV": {"-0.2": 4.77, "-0.1": 3.81, "+0.1": 4.37, "+0.2": 4.41}, "conductivity_over_the_bulk's_if_all_states_had_one_lifetime": 0.37}, "[1-10]": {"in_quanta_of_2e2_over_h_per_nm_of_width": 3.49, "per_area_of_the_cross_section_per_fOhm_m2": 0.225, "the_bulk's_per_fOhm_m2": 0.232, "over_the_bulk's": 0.969, "quanta_with_the_chemical_potential_shifted_by_eV": {"-0.2": 3.53, "-0.1": 3.21, "+0.1": 3.88, "+0.2": 3.7}, "conductivity_over_the_bulk's_if_all_states_had_one_lifetime": 0.644}}, "density_of_states_at_the_chemical_potential_per_eV_and_atom_of_the_conductor": 0.297, "the_bulk's_density_of_states": 0.232, "work_function_eV": 4.85, "excess_energy_eV_per_atom": 0.256, "excess_energy_per_nominal_surface_J_m2": 1.44}, "PBEsol+SOC": {"lengths_scaled_by": 0.9918, "ballistic_conductance_along": {"[001]": {"in_quanta_of_2e2_over_h_per_nm_of_width": 3.81, "per_area_of_the_cross_section_per_fOhm_m2": 0.249, "the_bulk's_per_fOhm_m2": 0.377, "over_the_bulk's": 0.661, "quanta_with_the_chemical_potential_shifted_by_eV": {"-0.2": 4.34, "-0.1": 3.59, "+0.1": 4.38, "+0.2": 4.41}, "conductivity_over_the_bulk's_if_all_states_had_one_lifetime": 0.356}, "[1-10]": {"in_quanta_of_2e2_over_h_per_nm_of_width": 3.58, "per_area_of_the_cross_section_per_fOhm_m2": 0.234, "the_bulk's_per_fOhm_m2": 0.241, "over_the_bulk's": 0.971, "quanta_with_the_chemical_potential_shifted_by_eV": {"-0.2": 3.34, "-0.1": 3.05, "+0.1": 4.09, "+0.2": 4.0}, "conductivity_over_the_bulk's_if_all_states_had_one_lifetime": 0.623}}, "density_of_states_at_the_chemical_potential_per_eV_and_atom_of_the_conductor": 0.291, "the_bulk's_density_of_states": 0.218}}, "agreement_on_the_conductance_per_area": {"[001]": {"range_across_methods_as_percent_of_their_mean": 3, "it_is": "below the bulk's in every method"}, "[1-10]": {"range_across_methods_as_percent_of_their_mean": 6, "it_is": "within 3% of the bulk's in at least one method"}}, "inside_the_film": {"about": "In r²SCAN. The shares of the conductance along [001] weigh each state by its projections on the atoms' spheres, which favour d orbitals.", "layers": 20, "spacings_of_the_top_layers_in_the_bulk_and_here_A": [[0.37, 0.333], [0.709, 1.014], [0.517, 0.331]], "percent_of_the_conductance_by_layer_from_the_top": [["Si", 7.2], ["Si", 4.2], ["Si", 5.9], ["Zr", 8.6], ["Zr", 10.0], ["Si", 2.3], ["Si", 1.6], ["Si", 1.1], ["Si", 2.5], ["Zr", 6.6], ["Zr", 6.6], ["Si", 2.5], ["Si", 1.1], ["Si", 1.6], ["Si", 2.3], ["Zr", 10.0], ["Zr", 8.6], ["Si", 5.9], ["Si", 4.2], ["Si", 7.2]]}, "structure_in_r²SCAN": {"repeat_A": [[3.664, 0.0, 0.0], [0.0, 7.6568, 0.0]], "currents'_directions": {"[001]": [1.0, 0.0, 0.0], "[1-10]": [0.0, 1.0, 0.0]}, "atoms_A": [["Si", 4.58, 5.949, 7.381], ["Si", 2.748, 4.597, 7.714], ["Si", 4.58, 1.86, 8.728], ["Zr", 2.748, -0.273, 9.059], ["Zr", 4.58, 4.369, 9.854], ["Si", 2.748, 2.247, 10.327], ["Si", 4.58, 7.131, 11.028], ["Si", 2.748, 5.637, 11.404], ["Si", 4.58, 2.717, 12.186], ["Zr", 2.748, 0.621, 12.708], ["Zr", 4.58, 5.258, 13.392], ["Si", 2.748, 3.162, 13.914], ["Si", 4.58, 0.243, 14.696], ["Si", 2.748, 6.406, 15.072], ["Si", 4.58, 3.633, 15.773], ["Zr", 2.748, 1.51, 16.246], ["Zr", 4.58, 6.153, 17.041], ["Si", 2.748, 4.02, 17.372], ["Si", 4.58, 1.283, 18.386], ["Si", 2.748, -0.069, 18.719]]}, "run_times": ["r²SCAN relaxation of a bulk crystal, in VASP, 4 runs (2 to 6 atoms): 14 to 250 s each on 16 vCPUs (AMD EPYC, Intel Xeon).", "r²SCAN bands of a bulk crystal, in VASP (6 atoms): 4,991 s on 32 vCPUs (AMD EPYC).", "PBEsol relaxation of a bulk crystal, in VASP, 4 runs (2 to 6 atoms): 5 to 274 s each on 16 vCPUs (AMD EPYC, Intel Xeon).", "PBEsol bands of a bulk crystal, in VASP (6 atoms): 1,603 s on 32 vCPUs (Intel Xeon).", "RPBE relaxation of a bulk crystal, in VASP, 4 runs (2 to 6 atoms): 10 to 218 s each on 16 vCPUs (AMD EPYC, Intel Xeon).", "RPBE bands of a bulk crystal, in VASP (6 atoms): 1,637 s on 32 vCPUs (AMD EPYC).", "PBEsol bands with spin–orbit coupling of a bulk crystal, in VASP (6 atoms): 8,973 s on 32 vCPUs (Intel Xeon).", "PBEsol relaxation of a film, in VASP, 2 runs (20 atoms): 284 to 629 s each on 32 vCPUs (AMD EPYC).", "r²SCAN relaxation of a film, in VASP (20 atoms): 1,232 s on 32 vCPUs (Intel Xeon).", "r²SCAN single point of a film, in VASP, 2 runs (20 atoms): 673 to 692 s each on 32 vCPUs (AMD EPYC, Intel Xeon).", "r²SCAN bands of a film, in VASP (20 atoms): 1,104 s on 32 vCPUs (AMD EPYC).", "r²SCAN single point of a bulk crystal, in VASP, 2 runs (2 to 6 atoms): 27 to 515 s each on 16 vCPUs (AMD EPYC).", "PBEsol bands of a film, in VASP (20 atoms): 795 s on 32 vCPUs (AMD EPYC).", "PBEsol single point of a bulk crystal, in VASP, 2 runs (2 to 6 atoms): 9 to 234 s each on 16 vCPUs (AMD EPYC, Intel Xeon).", "RPBE bands of a film, in VASP (20 atoms): 688 s on 32 vCPUs (AMD EPYC).", "RPBE single point of a bulk crystal, in VASP, 2 runs (2 to 6 atoms): 9 to 238 s each on 16 vCPUs (AMD EPYC, Intel Xeon).", "PBEsol bands with spin–orbit coupling of a film, in VASP (20 atoms): 2,193 s on 32 vCPUs (AMD EPYC)."]}